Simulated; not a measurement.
{"formula": "MoNi3Zn2", "space_group": "P4/mmm", "property": "orbital make-up of the electronic states", "method": {"name": "r²SCAN, with Löwdin's projections of the states", "program": "our DFT code", "known_error": "In our tests on 61 crystals, our DFT code and VASP agreed within 0.05 eV on a centre and 1 point on a share nine times in ten, but another choice of orbitals often changes a share by 10 to 60% of itself, and typically moves a centre by 0.1 eV, or by 0.3 for an early metal's d and 0.7 for a metal's p."}, "notes": ["Our DFT code projects the states on free atoms' orbitals, made orthogonal by Löwdin's method, and our own script averages over energy, so counts and shares are approximate.", "A shell's centre is the mean energy of the middle 80% of its filled states, over all its element's atoms, and its marks are the means around their 10% and 90% points. Its count includes its share of the bonds, so a formally empty shell has one too.", "In our tests against measurement (in arXiv:1505.05245 and arXiv:2007.11150), r²SCAN put the d states of Zn and Cd 1.6 to 3.2 eV too high.", "Energies are from the Fermi level, and states are counted down to −12 eV, or −17 for Mo 4d and Zn 3d. A shell may have gaps between its marks, so its centre is a mean and needn't be a level. Weight in a distant band can pull a mark far out, and the centre too.", "Densities of states are of both spins, and are converged to about 5%, except beside narrow peaks and in dips. Those at the Fermi level are averaged over about 0.1 eV, so beside a steep edge they take in its tail.", "The rest of the states lies in shells that aren't named, such as most elements' outer s, or in no orbital, as between the atoms. Most metals' empty p shells aren't projected on, so their neighbours' counts and shares take in part of that weight."], "values": {"filled_shells": {"Mo 4d": {"electrons_per_atom": 5.3, "centre_eV": -3.0, "lower_mark_eV": -5.0, "upper_mark_eV": -0.7}, "Ni 3d": {"electrons_per_atom": 9.0, "centre_eV": -2.02, "lower_mark_eV": -3.7, "upper_mark_eV": -0.9}, "Zn 3d": {"electrons_per_atom": 10.0, "centre_eV": -7.53, "lower_mark_eV": -8.0, "upper_mark_eV": -6.8}}, "states_at_the_fermi_level_per_eV_per_atom": 0.54, "mean_states_per_eV_per_atom_in_ranges_from_the_fermi_level": {"−1.5 to 0 eV": 1.16, "−0.3 to 0 eV": 0.55, "0 to 0.3 eV": 0.54, "0 to 1.5 eV": 0.49}, "shares_at_the_fermi_level_percent": {"Ni 3d": 50, "Mo 4d": 30, "Zn 3d": 1, "the rest": 19}, "states_at_the_fermi_level_per_eV_per_atom_of_its_element": {"Mo 4d": 0.98, "Ni 3d": 0.54, "Zn 3d": 0.011}}, "structure": {"cell": {"a": 2.652, "c": 10.235}, "sites": [["Mo", "1a", 0, 0, 0], ["Ni", "1d", 0.5, 0.5, 0.5], ["Ni", "2h", 0.5, 0.5, 0.1782], ["Zn", "2g", 0, 0, 0.3404]], "relaxed_in": "r²SCAN", "starting_structure": "a calculated one from the Alexandria database"}, "ground_state": {"method": "r²SCAN", "program": "our DFT code", "energy_above_hull_meV_per_atom": 17, "magnetic_order": "none"}, "notes_on_the_results": {"notes": ["Within 1.5 eV of the Fermi level the density of states, per eV and atom and averaged over about 0.1 eV, is highest (2.47) at −1.30 eV. Within 1.5 eV of the Fermi level it is lowest (0.33) at +1.25 eV."]}, "run_times": {"this_property": ["Our DFT code, r²SCAN single point with density of states (6 atoms, 676 k-points, 4,375-point k-mesh for the density of states): 31 s on 4 vCPUs (AMD EPYC)."]}}